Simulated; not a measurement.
{"material": "amorphous SiO₂/largely crystalline HfO₂ with an oxide layer of 75% Dy and 25% Ge", "family": "dipole layers between amorphous silica and largely crystalline hafnia", "design": {"dopant": "Ge", "codopant": "Dy", "share": 75}, "added_cations_1e14_per_cm2": {"Dy": 5.44, "Ge": 1.81}, "method": "Learned potentials made this structure. NEP89 quenched the two films, and PET-MAD relaxed them, and then, with every mass set to 25 u, melted the middle of the stack at 5000 K, held it at 3200 K for 4.5 ps, cooled it to 1400 K in 9 ps and then to 100 K, and relaxed it. r²SCAN in our DFT code at 500 eV (PAW, Γ point, dipole correction) then relaxed it for up to 12 steps, towards 0.12 eV/Å. Atoms tagged 0 stayed where the potentials put them, and those tagged 2 moved as one body. The undoped stacks' and crystalline oxides' values were calculated beforehand in our DFT code, with the same PAW files. A threshold shift is the vacuum step of a blank, which is the same stack with a layer of HfO₂, less this stack's. The learned potential is poor for open 4f shells, so it melted Y in place of Dy, and only the DFT relaxation tells the two apart. There Dy is trivalent, with its 4f electrons held in the core, so their levels are left out of the gap.", "check_against_measurements": "This method missed its check: for six elements, differences between mean shifts were 0.32 V off, where 0.25 was allowed and predicting no change gives 0.44. That supports a large change's direction, and not its size. The other quantities are unchecked. Measured with Dy alone, in other stacks: about −0.25 V from a 1 nm cap, of which an unknown share reached the interface (Van Elshocht et al., Journal of Vacuum Science and Technology B 27, 209, 2009). No measured shift was compared for Ge.", "limits": "There is no silicon channel, gate metal or fixed charge, and the layer was put at the interface by hand. The potentials have no explicit long-range electrostatics. PET-MAD's energies favour large dipoles more than r²SCAN's do, so it probably exaggerates differences between layers. The slab's free faces can set its gap. The melt's height is fixed by an assumed volume for each oxide, which the added thickness mostly repeats.", "note": "This is one small glass. Its step scatters from glass to glass by 0.6 to 1.2 V, depending on the layer, so only the mean of many is a prediction. A state's shares are as our DFT code divides it among the atoms, and another division would give other shares.", "caution": "Some of these results are doubtful; see the notes after them.", "zero_of_the_shifts": "The blank only adds HfO₂ to HfO₂, which should shift nothing, yet its vacuum step lies 0.26 ± 0.05 V from that of the stack with no layer, for an unknown cause. So the zero of these shifts is unsure by about that much, and those from the blank were mostly more negative than the measured ones.", "threshold_shift_of_all_cells_V": {"mean": -0.312, "standard_error": 0.073, "cells": 125, "mean_from_the_stack_with_no_layer": -0.043}, "r2SCAN": {"vacuum_step_hafnia_less_silica_eV": -2.055, "slab_gap_eV": 4.242, "highest_filled_state_shares": {"O": 0.94, "Si": 0.02, "Hf": 0.0, "Dy": 0.03, "Ge": 0.0}, "lowest_empty_state_shares": {"O": 0.39, "Si": 0.0, "Hf": 0.61, "Dy": 0.0, "Ge": 0.0}, "threshold_shift_V": 1.307, "largest_force_left_eV_per_angstrom": 0.988, "dopants": {"Dy": {"effective_coordination_number": 4.89, "oxygen_bond_angstrom": 2.257, "share_of_its_oxygens_on_Si": 0.31, "share_of_its_oxygens_on_Hf": 0.69}, "Ge": {"effective_coordination_number": 3.97, "oxygen_bond_angstrom": 1.756, "share_of_its_oxygens_on_Si": 0.25, "share_of_its_oxygens_on_Hf": 0.75}}, "Si_O_Si_bridges": 43, "oxygens_on_one_Si": 10, "O_O_bonds": 0}, "structure_from_the_learned_potentials": {"cell_angstrom": [10.5, 10.5, 29.0], "elements": "O Si Si O Si Si O O O O O O O O Si Si O Si O O Si O Si O O O O O O O O O Si Si Si Si O Si O O O O O O O O O Si Si Si O O Si O Si Si Si O O Si O Si O O O O O O O O Si O O O O Hf O Hf Hf O O Hf O O Hf O O O O O O O O O Hf O O O O Hf Hf O Hf Hf Hf O O Hf O Hf O O Hf Hf Hf O Hf O Hf Hf O Hf O O O O O O O O O O O O Hf O O Hf O O Hf Hf O O O O Dy O O Ge O O Ge O O O Dy Dy Dy O O O Dy Dy O", "tags": "001111010100100111101010100001111000001110011111100001000101111000001001212112212111211222221112121212211222212222211212111111122121111222211212111111111111111111111", "positions_angstrom": [[3.792, 8.636, 7.596], [7.759, 6.128, 5.863], [9.699, 1.192, 9.389], [6.657, 8.998, 11.84], [10.447, 8.817, 8.882], [1.496, 10.42, 10.822], [2.529, 9.743, 5.667], [4.061, 5.073, 9.784], [0.84, 8.974, 7.47], [9.694, 7.367, 8.955], [9.82, 1.981, 7.998], [0.315, 0.647, 5.978], [0.956, 9.023, 10.175], [5.934, 2.507, 5.572], [5.158, 8.145, 8.337], [6.538, 0.096, 11.697], [7.576, 0.415, 15.109], [3.141, 1.348, 8.986], [5.262, 0.7, 12.438], [5.305, 6.587, 7.955], [1.052, 0.882, 13.74], [7.894, 6.068, 7.474], [7.316, 5.382, 12.638], [7.062, 10.428, 5.527], [6.454, 3.07, 9.592], [6.581, 5.103, 5.415], [7.075, 1.338, 7.724], [5.059, 8.904, 5.289], [7.426, 7.683, 5.454], [5.145, 8.153, 9.949], [4.501, 7.628, 12.546], [6.428, 0.494, 10.122], [7.876, 3.55, 10.249], [0.003, 4.905, 6.002], [1.467, 10.311, 6.751], [2.9, 5.617, 5.796], [6.392, 8.9, 7.594], [5.436, 4.038, 5.88], [9.264, 1.813, 17.827], [6.603, 6.432, 11.62], [8.739, 2.17, 10.25], [0.161, 3.307, 5.848], [8.515, 2.015, 5.676], [7.598, 4.055, 11.747], [1.526, 10.467, 12.452], [0.527, 1.122, 10.319], [2.829, 2.818, 9.566], [8.375, 1.114, 13.876], [6.108, 1.59, 8.979], [7.073, 1.446, 6.106], [10.377, 5.223, 7.6], [4.625, 1.343, 8.304], [3.629, 8.592, 5.96], [8.664, 4.802, 9.558], [6.535, 8.962, 5.955], [9.963, 1.967, 6.378], [4.356, 5.309, 8.219], [3.718, 3.572, 12.037], [9.2, 5.596, 5.28], [3.051, 4.071, 10.603], [2.978, 0.296, 10.244], [5.67, 7.772, 11.461], [9.406, 10.102, 9.017], [1.372, 5.433, 5.328], [4.016, 4.548, 5.209], [2.956, 5.472, 7.421], [5.168, 4.098, 7.495], [2.117, 0.875, 7.825], [1.711, 4.783, 11.119], [3.246, 7.139, 5.388], [9.157, 5.873, 8.453], [7.901, 0.617, 12.42], [4.252, 7.517, 23.791], [0.824, 9.264, 20.166], [0.754, 10.332, 23.746], [5.907, 0.481, 16.16], [2.066, 6.328, 17.891], [0.754, 3.712, 22.256], [4.254, 8.963, 22.269], [3.84, 0.977, 17.055], [6.006, 5.127, 21.775], [2.417, 5.188, 19.553], [7.741, 4.372, 19.963], [9.084, 7.008, 18.904], [4.253, 3.711, 22.259], [1.807, 0.346, 15.065], [8.112, 2.714, 13.995], [6.006, 10.376, 21.785], [0.753, 5.077, 23.732], [7.751, 10.331, 23.746], [7.756, 5.078, 23.732], [2.504, 5.125, 21.776], [5.772, 4.139, 18.155], [1.172, 1.299, 19.186], [2.485, 10.446, 19.638], [7.751, 2.273, 23.787], [0.58, 5.03, 15.078], [7.751, 7.518, 23.79], [4.72, 9.76, 15.133], [6.003, 6.373, 23.361], [7.826, 8.308, 17.953], [4.252, 2.271, 23.79], [0.754, 8.965, 22.272], [2.971, 9.708, 16.183], [7.788, 3.089, 18.185], [2.504, 2.597, 21.974], [9.504, 7.85, 21.98], [7.754, 8.964, 22.27], [9.502, 10.377, 21.79], [5.817, 5.298, 19.716], [6.003, 7.85, 21.978], [2.503, 10.378, 21.787], [9.503, 6.372, 23.362], [9.502, 1.13, 23.371], [2.503, 6.373, 23.361], [0.833, 6.508, 19.98], [9.669, 5.337, 19.733], [0.754, 2.273, 23.786], [6.217, 0.292, 19.653], [6.003, 1.126, 23.368], [6.21, 1.758, 17.78], [0.518, 7.917, 18.448], [4.261, 1.223, 19.742], [2.095, 9.291, 17.99], [2.676, 3.73, 17.99], [5.453, 2.368, 15.074], [6.336, 9.764, 17.815], [9.502, 2.598, 21.976], [4.258, 10.329, 23.743], [4.051, 6.469, 19.68], [4.254, 5.077, 23.732], [3.23, 5.561, 14.648], [4.254, 7.978, 17.068], [6.296, 7.132, 18.913], [1.81, 6.354, 15.928], [9.504, 5.125, 21.774], [6.002, 2.598, 21.975], [7.752, 3.712, 22.257], [2.504, 7.851, 21.979], [4.202, 3.963, 20.136], [4.334, 2.623, 18.308], [2.503, 1.128, 23.369], [7.659, 9.381, 20.078], [0.754, 7.518, 23.79], [7.635, 1.648, 19.859], [2.527, 8.052, 15.112], [1.815, 4.529, 13.232], [7.615, 4.039, 16.251], [6.203, 4.871, 13.833], [4.652, 7.856, 18.721], [9.569, 9.352, 18.009], [1.721, 2.355, 13.542], [6.786, 3.503, 14.813], [4.356, 9.157, 19.909], [7.577, 7.401, 16.28], [0.744, 3.928, 20.002], [8.998, 5.878, 15.645], [3.997, 1.945, 13.379], [9.542, 0.356, 19.562], [9.972, 0.891, 13.976], [9.537, 4.421, 17.944], [0.085, 7.282, 16.528], [0.629, 2.879, 17.81], [4.593, 7.312, 14.591], [8.544, 5.894, 13.519]]}, "structure_after_r2SCAN": {"cell_angstrom": [10.5, 10.5, 29.0], "elements": "O Si Si O Si Si O O O O O O O O Si Si O Si O O Si O Si O O O O O O O O O Si Si Si Si O Si O O O O O O O O O Si Si Si O O Si O Si Si Si O O Si O Si O O O O O O O O Si O O O O Hf O Hf Hf O O Hf O O Hf O O O O O O O O O Hf O O O O Hf Hf O Hf Hf Hf O O Hf O Hf O O Hf Hf Hf O Hf O Hf Hf O Hf O O O O O O O O O O O O Hf O O Hf O O Hf Hf O O O O Dy O O Ge O O Ge O O O Dy Dy Dy O O O Dy Dy O", "tags": "001111010100100111101010100001111000001110011111100001000101111000001001212112212111211222221112121212211222212222211212111111122121111222211212111111111111111111111", "positions_angstrom": [[3.792, 8.636, 7.596], [7.759, 6.128, 5.863], [9.654, 1.19, 9.371], [6.872, 8.827, 11.563], [10.443, 8.814, 8.868], [1.431, 10.466, 10.807], [2.529, 9.743, 5.667], [4.039, 5.035, 9.782], [0.84, 8.974, 7.47], [9.701, 7.365, 8.966], [9.82, 1.981, 7.998], [0.315, 0.647, 5.978], [0.966, 9.065, 10.156], [5.934, 2.507, 5.572], [5.158, 8.145, 8.337], [6.766, -0.078, 11.497], [7.306, 0.385, 14.838], [3.134, 1.386, 8.954], [5.548, 0.53, 12.296], [5.305, 6.587, 7.955], [0.812, 0.844, 13.801], [7.894, 6.068, 7.474], [7.136, 5.426, 12.408], [7.062, 10.428, 5.527], [6.405, 3.04, 9.588], [6.581, 5.103, 5.415], [7.075, 1.338, 7.724], [5.059, 8.904, 5.289], [7.426, 7.683, 5.454], [5.013, 8.226, 9.93], [4.662, 7.694, 12.56], [6.535, 0.391, 9.97], [7.842, 3.542, 10.187], [0.003, 4.905, 6.002], [1.467, 10.311, 6.751], [2.9, 5.617, 5.796], [6.392, 8.9, 7.594], [5.436, 4.038, 5.88], [8.828, 1.904, 17.241], [6.478, 6.345, 11.254], [8.694, 2.164, 10.219], [0.161, 3.307, 5.848], [8.515, 2.015, 5.676], [7.558, 4.073, 11.657], [1.457, 10.552, 12.456], [0.481, 1.16, 10.311], [2.745, 2.867, 9.4], [8.157, 1.134, 13.671], [6.111, 1.565, 8.96], [7.073, 1.446, 6.106], [10.377, 5.223, 7.6], [4.625, 1.343, 8.304], [3.629, 8.592, 5.96], [8.661, 4.773, 9.515], [6.535, 8.962, 5.955], [9.963, 1.967, 6.378], [4.356, 5.309, 8.219], [3.593, 3.265, 11.881], [9.2, 5.596, 5.28], [3.002, 4.016, 10.534], [2.952, 0.438, 10.35], [5.685, 7.76, 11.345], [9.399, 10.095, 9.013], [1.372, 5.433, 5.328], [4.016, 4.548, 5.209], [2.956, 5.472, 7.421], [5.168, 4.098, 7.495], [2.117, 0.875, 7.825], [1.699, 4.708, 11.146], [3.246, 7.139, 5.388], [9.157, 5.873, 8.453], [8.141, 0.394, 12.221], [3.806, 7.688, 23.283], [0.353, 9.456, 19.65], [0.308, 10.502, 23.238], [5.532, 0.579, 15.712], [1.773, 6.475, 17.47], [0.308, 3.882, 21.748], [3.808, 9.134, 21.761], [3.375, 0.952, 16.732], [5.56, 5.297, 21.266], [1.963, 5.245, 19.074], [7.306, 4.48, 19.446], [8.647, 7.019, 18.264], [3.807, 3.882, 21.75], [1.035, -0.064, 15.117], [7.587, 2.651, 13.631], [5.56, 10.547, 21.276], [0.307, 5.248, 23.223], [7.306, 10.502, 23.237], [7.31, 5.249, 23.223], [2.058, 5.296, 21.267], [5.273, 4.248, 17.627], [0.776, 1.407, 18.432], [2.056, 10.634, 19.1], [7.305, 2.444, 23.279], [0.374, 4.68, 15.035], [7.305, 7.689, 23.282], [4.224, 10.084, 14.584], [5.557, 6.544, 22.853], [7.37, 8.4, 17.505], [3.806, 2.442, 23.281], [0.308, 9.136, 21.763], [2.675, 9.6, 15.834], [7.371, 3.145, 17.709], [2.058, 2.767, 21.466], [9.058, 8.021, 21.471], [7.308, 9.135, 21.762], [9.056, 10.548, 21.281], [5.374, 5.373, 19.203], [5.557, 8.021, 21.47], [2.057, 10.548, 21.279], [9.057, 6.543, 22.853], [9.056, 1.3, 22.862], [2.057, 6.544, 22.853], [0.369, 6.628, 19.449], [9.252, 5.399, 19.224], [0.308, 2.444, 23.278], [5.786, 0.435, 19.164], [5.557, 1.297, 22.86], [5.75, 1.86, 17.33], [0.109, 8.033, 17.963], [3.838, 1.385, 19.308], [1.812, 9.225, 17.648], [2.15, 3.804, 17.506], [4.993, 2.356, 14.637], [5.918, 9.875, 17.356], [9.057, 2.769, 21.468], [3.812, 10.5, 23.235], [3.619, 6.573, 19.255], [3.809, 5.248, 23.223], [3.087, 5.418, 14.551], [4.05, 8.088, 16.664], [5.893, 7.245, 18.548], [1.501, 6.31, 15.571], [9.058, 5.296, 21.266], [5.556, 2.768, 21.467], [7.306, 3.883, 21.749], [2.058, 8.022, 21.471], [3.742, 4.082, 19.628], [3.838, 2.716, 17.807], [2.057, 1.299, 22.861], [7.238, 9.503, 19.564], [0.308, 7.688, 23.282], [7.251, 1.756, 19.352], [2.392, 7.922, 14.738], [1.863, 4.225, 13.216], [7.157, 4.067, 15.817], [5.893, 4.983, 13.494], [4.245, 7.963, 18.365], [9.13, 9.416, 17.495], [1.801, 2.145, 13.875], [6.298, 3.512, 14.402], [3.965, 9.317, 19.463], [6.979, 7.383, 15.86], [0.31, 4.08, 19.607], [8.608, 5.918, 15.447], [3.78, 1.299, 12.808], [9.172, 0.497, 18.999], [9.775, 1.349, 13.894], [9.166, 4.46, 17.42], [-0.23, 7.301, 16.026], [0.184, 2.945, 16.768], [4.561, 7.07, 14.537], [8.284, 5.991, 13.348]]}, "notes_on_the_results": {"known_limit": "Where our DFT code holds a lanthanide's 4f shell in the core, it uses pslibrary's PAW files with an added f projector. That projector was set by agreement with VASP, so a repeat in VASP isn't wholly independent. "}, "run_times": ["melt and quench of 2 cells with the learned potential PET-MAD, 64 runs (165 atoms): 2,456 to 5,057 s each on 4 vCPUs (AMD EPYC, Intel Xeon).", "r²SCAN relaxation in our DFT code, 128 runs (165 atoms): 150 to 1,393 s each on 16 vCPUs (AMD EPYC, Intel Xeon).", "HSE06 single point in our DFT code, 3 runs (165 atoms): 461 to 1,679 s each on 16 vCPUs (AMD EPYC, Intel Xeon)."]}